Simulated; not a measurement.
{"formula": "Na2Ti6O13", "space_group": "C2/m", "property": "the band gap in LAK, TASK, mTASK or HLE17, semilocal stand-ins for a hybrid", "method": {"name": "a meta-GGA made for gaps, starting from the crystal as relaxed in r²SCAN", "program": "VASP 6.6.1", "settings": {"functional": "mTASK"}, "run_in": "mTASK", "in_general": "Each meta-GGA is self-consistent on the ground state's structure and magnetic order, without spin–orbit coupling. Against measured gaps, our mean signed errors for s–p semiconductors and for insulators over 4.5 eV were: TASK +0.1 and −0.5 eV, mTASK +0.4 and +0.5, LAK −0.2 and −2.4, HLE17 −0.3 and −1.7, and r²SCAN −0.6 and −2.5. All were low for oxides with empty d shells, and TASK averaged −0.7 in oxides and fluorides. VASP gives the levels, and our own scripts find the band edges. Any check in GPAW calls Libxc through a wrapper of our own for LAK and HLE17, and makes some of its PAW files afresh."}, "structure": {"cell": {"a": 15.103, "b": 3.727, "c": 9.204, "beta": 98.97}, "sites": [["Na", "4i", 0.4618, 0, 0.2667], ["Ti", "4i", 0.1148, 0, 0.0956], ["Ti", "4i", 0.1655, 0, 0.4356], ["Ti", "4i", 0.227, 0, 0.7696], ["O", "2a", 0, 0, 0], ["O", "4i", 0.0699, 0, 0.2917], ["O", "4i", 0.1262, 0, 0.6141], ["O", "4i", 0.1625, 0, 0.9127], ["O", "4i", 0.2407, 0, 0.2464], ["O", "4i", 0.2974, 0, 0.571], ["O", "4i", 0.3557, 0, 0.8819]], "relaxed_in": "r²SCAN", "starting_structure": "a measured one from the Crystallography Open Database"}, "values": {"band_gap_in_mTASK_in_eV": 4.12, "excess_of_the_least_direct_gap_over_the_band_gap_in_mTASK_in_eV": 0.01}, "notes_on_the_results": {"notes": ["Band gap in mTASK, by VASP, on the structure that r²SCAN gave: 4.12 eV, indirect, from a point near k = (0.38, 0.42, −0.2) to the zone-boundary point k = (0.5, 0.5, −0.5). At their nearest, the two edges' k-points lie 0.25 Å⁻¹ apart. The least direct gap is 4.14 eV, at a point near k = (0.57, 0.44, −0.27). Here k is in the reciprocal axes of the conventional cell.", "Band gap in r²SCAN itself, by our DFT code in the ground state: 3.46 eV, direct, at a point near k = (1, 0.34, 0)."]}, "run_times": {"this_calculation": ["VASP, mTASK ground state and band-edge search (21 atoms, 48 k-points): 15 min on 16 vCPUs (Intel Xeon)."]}}